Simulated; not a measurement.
{"material": "Si₀.₂₁₈₇₅Ge₀.₇₈₁₂₅/Si₀.₄₆₈₇₅Ge₀.₅₃₁₂₅ on Si₀.₂₅Ge₀.₇₅(001)", "family": "junctions of silicon, germanium and tin", "design": {"substrate": "Si0.25Ge0.75", "face": "001", "first": "Si0.21875Ge0.78125", "second": "Si0.46875Ge0.53125"}, "junction": "Si₀.₂₁₈₇₅Ge₀.₇₈₁₂₅/Si₀.₄₆₈₇₅Ge₀.₅₃₁₂₅ on Si₀.₂₅Ge₀.₇₅(001)", "substrate": "Si0.25Ge0.75", "face": "001", "method": "VASP. Each layer is strained to the substrate's lattice and relaxed in r²SCAN+rVV10. Its band edges are HSE06's, plus the shift that spin–orbit coupling gives the valence edge in r²SCAN. A superlattice of the two, relaxed in r²SCAN, lines them up. An alloy's conduction edge is the centre of its lowest unfolded valley. Its valence edge comes from the centre of its cell's three top levels, split again by the standard three-band formula, with its parents' calculated splitting under this strain and the cell's own strength of spin–orbit coupling.", "check_against_measurements": {"summary": "Against 19 measured junctions on (001), the barrier for holes missed by 0.10 eV on average, which passed narrowly. Most were measured by only one laboratory each, 17 have pure silicon as one side, and only three differ in tin, by up to 10%. The four barriers for electrons all join silicon to alloys with at most 35% germanium, so those in germanium-rich or tin alloys are unchecked, as are junctions of germanium with its tin alloys, the (110) face and the gaps.", "properties": {"barrier for holes": {"bar": "met", "least_change_taken_as_resolved": "0.2 eV"}, "barrier for electrons": {"bar": "missed, with only four measured junctions against the six needed, though those were 0.05 eV off on average", "least_change_taken_as_resolved": "0.2 eV"}}}, "limits": "The atoms are at rest and the interfaces abrupt. Each layer is taken as coherent and uniform, whether or not it could be grown so. This method's gaps are mostly too small, by up to about 0.3 eV in cubic III–V compounds, 0.5 in cubic II–VI ones and 0.9 in ZnO, so it can close a narrow gap that is really open. Against the centre of the top levels in cells of 256 atoms, in r²SCAN without spin–orbit coupling, an alloy's valence edge was mostly within 0.04 eV, but up to 0.12 too low in alloys of very unlike anions, whose highest, partly localised level lay up to 0.18 above it. The small cell also mixes the valleys, so the conduction edge can lie 0.3 eV above the cell's lowest level, and is then uncertain by about 0.1.", "definition": "A barrier is the step in energy that a carrier meets in passing from the first layer into the second, as the mean of the superlattice's two interfaces. For electrons it is the second layer's conduction edge less the first's, and for holes the first layer's valence edge less the second's.", "barriers_eV": {"HSE06": {"electrons": -0.271, "holes": 0.124}, "HSE06 with spin–orbit coupling": {"electrons": -0.271, "holes": 0.17}}, "alignment_as_calculated": "of type II, with electrons in the second layer and holes in the first, whose edges lie 0.67 eV apart, though its smaller barrier is near enough to zero for the method's error to change the type", "first_layer": {"material": "Si0.21875Ge0.78125", "cell": "one special quasirandom structure of 32 atoms", "unstrained_a_by_Vegards_law_A": 5.602, "mean_strain_in_plane_percent": -0.11, "strain_along_growth_axis_percent": -0.06, "mean_tensile_stress_in_plane_GPa": -0.0, "mean_bond_lengths_A": {"Ge–Ge": 2.441, "Si–Ge": 2.4, "Si–Si": 2.369}, "band_gap_eV": {"HSE06": 1.018, "HSE06 with spin–orbit coupling": 0.938}, "HSE06_valleys_above_conduction_edge_eV": {"Δ": [0.01, 0.01, 0.0], "L": [0.07, 0.06, 0.06, 0.04], "X": [0.13, 0.13, 0.09], "Γ": [0.59]}, "splitting_of_top_two_valence_bands_from_its_parents_under_this_strain_eV": 0.011, "small_cells_own_highest_level_above_the_valence_edge_eV": 0.001, "structure_before_relaxing": {"cell_A": [[7.914, 0.0, 0.0], [0.0, 7.914, 0.0], [0.0, 0.0, 11.215]], "symbols": ["Ge", "Si", "Ge", "Si", "Ge", "Si", "Ge", "Si", "Ge", "Ge", "Si", "Ge", "Ge", "Ge", "Ge", "Ge", "Si", "Si", "Ge", "Ge", "Ge", "Ge", "Ge", "Ge", "Ge", "Ge", "Ge", "Ge", "Ge", "Ge", "Ge", "Ge"], "positions_A": [[0.0, 0.0, 0.701], [1.978, 0.0, 2.103], [1.978, 1.978, 3.505], [0.0, 1.978, 4.907], [0.0, 0.0, 6.309], [1.978, 0.0, 7.711], [1.978, 1.978, 9.112], [0.0, 1.978, 10.514], [0.0, 3.957, 0.701], [1.978, 3.957, 2.103], [1.978, 5.935, 3.505], [0.0, 5.935, 4.907], [0.0, 3.957, 6.309], [1.978, 3.957, 7.711], [1.978, 5.935, 9.112], [0.0, 5.935, 10.514], [3.957, 0.0, 0.701], [5.935, 0.0, 2.103], [5.935, 1.978, 3.505], [3.957, 1.978, 4.907], [3.957, 0.0, 6.309], [5.935, 0.0, 7.711], [5.935, 1.978, 9.112], [3.957, 1.978, 10.514], [3.957, 3.957, 0.701], [5.935, 3.957, 2.103], [5.935, 5.935, 3.505], [3.957, 5.935, 4.907], [3.957, 3.957, 6.309], [5.935, 3.957, 7.711], [5.935, 5.935, 9.112], [3.957, 5.935, 10.514]]}, "structure_after_relaxing": {"cell_A": [[7.914, 0.0, 0.0], [0.0, 7.914, 0.0], [0.0, 0.0, 11.197]], "symbols": ["Ge", "Si", "Ge", "Si", "Ge", "Si", "Ge", "Si", "Ge", "Ge", "Si", "Ge", "Ge", "Ge", "Ge", "Ge", "Si", "Si", "Ge", "Ge", "Ge", "Ge", "Ge", "Ge", "Ge", "Ge", "Ge", "Ge", "Ge", "Ge", "Ge", "Ge"], "positions_A": [[0.004, 0.023, 0.729], [1.996, -0.017, 2.1], [1.955, 1.947, 3.493], [0.005, 1.962, 4.886], [0.032, 0.024, 6.292], [1.971, 0.008, 7.699], [1.955, 1.942, 9.11], [0.009, 1.964, 10.51], [0.01, 3.933, 0.676], [1.97, 3.978, 2.123], [1.977, 5.968, 3.467], [0.03, 5.953, 4.864], [0.004, 3.934, 6.256], [1.973, 3.947, 7.703], [1.978, 5.969, 9.08], [0.005, 5.949, 10.503], [3.953, 0.001, 0.755], [5.918, 0.007, 2.078], [5.959, 1.94, 3.499], [3.953, 1.967, 4.893], [3.927, 0.001, 6.322], [5.945, 0.006, 7.693], [5.959, 1.971, 9.135], [3.948, 1.94, 10.533], [3.948, 3.956, 0.707], [5.945, 3.947, 2.099], [5.936, 5.969, 3.469], [3.927, 5.949, 4.87], [3.952, 3.958, 6.286], [5.94, 3.952, 7.698], [5.935, 5.944, 9.104], [3.952, 5.974, 10.526]]}}, "second_layer": {"material": "Si0.46875Ge0.53125", "cell": "one special quasirandom structure of 32 atoms", "unstrained_a_by_Vegards_law_A": 5.548, "mean_strain_in_plane_percent": 0.87, "strain_along_growth_axis_percent": -0.9, "mean_tensile_stress_in_plane_GPa": 1.6, "mean_bond_lengths_A": {"Ge–Ge": 2.448, "Si–Ge": 2.405, "Si–Si": 2.369}, "band_gap_eV": {"HSE06": 0.871, "HSE06 with spin–orbit coupling": 0.836}, "HSE06_valleys_above_conduction_edge_eV": {"Δ": [0.2, 0.2, 0.0], "X": [0.32, 0.3, 0.14], "L": [0.43, 0.44, 0.44, 0.45], "Γ": [1.35]}, "splitting_of_top_two_valence_bands_from_its_parents_under_this_strain_eV": 0.087, "small_cells_own_highest_level_above_the_valence_edge_eV": -0.002, "structure_before_relaxing": {"cell_A": [[7.914, 0.0, 0.0], [0.0, 7.914, 0.0], [0.0, 0.0, 11.007]], "symbols": ["Ge", "Ge", "Ge", "Ge", "Si", "Si", "Si", "Ge", "Ge", "Si", "Ge", "Ge", "Si", "Ge", "Ge", "Ge", "Ge", "Si", "Si", "Si", "Si", "Ge", "Si", "Si", "Ge", "Ge", "Ge", "Si", "Si", "Si", "Ge", "Si"], "positions_A": [[0.0, 0.0, 0.688], [1.978, 0.0, 2.064], [1.978, 1.978, 3.44], [0.0, 1.978, 4.815], [0.0, 0.0, 6.191], [1.978, 0.0, 7.567], [1.978, 1.978, 8.943], [0.0, 1.978, 10.319], [0.0, 3.957, 0.688], [1.978, 3.957, 2.064], [1.978, 5.935, 3.44], [0.0, 5.935, 4.815], [0.0, 3.957, 6.191], [1.978, 3.957, 7.567], [1.978, 5.935, 8.943], [0.0, 5.935, 10.319], [3.957, 0.0, 0.688], [5.935, 0.0, 2.064], [5.935, 1.978, 3.44], [3.957, 1.978, 4.815], [3.957, 0.0, 6.191], [5.935, 0.0, 7.567], [5.935, 1.978, 8.943], [3.957, 1.978, 10.319], [3.957, 3.957, 0.688], [5.935, 3.957, 2.064], [5.935, 5.935, 3.44], [3.957, 5.935, 4.815], [3.957, 3.957, 6.191], [5.935, 3.957, 7.567], [5.935, 5.935, 8.943], [3.957, 5.935, 10.319]]}, "structure_after_relaxing": {"cell_A": [[7.914, 0.0, 0.0], [0.0, 7.914, 0.0], [0.0, 0.0, 10.996]], "symbols": ["Ge", "Ge", "Ge", "Ge", "Si", "Si", "Si", "Ge", "Ge", "Si", "Ge", "Ge", "Si", "Ge", "Ge", "Ge", "Ge", "Si", "Si", "Si", "Si", "Ge", "Si", "Si", "Ge", "Ge", "Ge", "Si", "Si", "Si", "Ge", "Si"], "positions_A": [[-0.034, 0.014, 0.711], [1.995, 0.004, 2.068], [2.009, 2.009, 3.458], [-0.027, 1.978, 4.831], [0.024, 0.012, 6.218], [1.994, 0.031, 7.533], [2.009, 1.951, 8.911], [0.0, 1.979, 10.253], [0.026, 3.944, 0.711], [1.995, 3.952, 2.067], [2.009, 5.904, 3.46], [-0.001, 5.935, 4.868], [-0.032, 3.944, 6.218], [1.994, 3.926, 7.532], [2.01, 5.966, 8.912], [-0.004, 5.936, 10.306], [3.992, 0.012, 0.652], [5.918, 0.03, 2.088], [5.904, 1.95, 3.458], [3.982, 1.978, 4.83], [3.933, 0.011, 6.164], [5.921, 0.026, 7.539], [5.905, 2.006, 8.912], [3.957, 1.979, 10.255], [3.929, 3.946, 0.652], [5.918, 3.927, 2.089], [5.905, 5.966, 3.459], [3.958, 5.935, 4.862], [3.99, 3.945, 6.164], [5.921, 3.93, 7.539], [5.904, 5.905, 8.913], [3.961, 5.936, 10.303]]}}, "superlattice_before_relaxing": {"cell_A": [[7.914, 0.0, 0.0], [0.0, 7.914, 0.0], [0.0, 0.0, 33.29]], "symbols": ["Ge", "Si", "Ge", "Si", "Ge", "Si", "Ge", "Si", "Ge", "Ge", "Si", "Ge", "Ge", "Ge", "Ge", "Ge", "Si", "Si", "Ge", "Ge", "Ge", "Ge", "Ge", "Ge", "Ge", "Ge", "Ge", "Ge", "Ge", "Ge", "Ge", "Ge", "Ge", "Si", "Ge", "Si", "Ge", "Ge", "Si", "Ge", "Si", "Si", "Ge", "Ge", "Ge", "Ge", "Ge", "Ge", "Ge", "Ge", "Ge", "Ge", "Si", "Si", "Si", "Ge", "Ge", "Si", "Ge", "Ge", "Si", "Ge", "Ge", "Ge", "Ge", "Si", "Si", "Si", "Si", "Ge", "Si", "Si", "Ge", "Ge", "Ge", "Si", "Si", "Si", "Ge", "Si", "Ge", "Ge", "Ge", "Ge", "Ge", "Si", "Ge", "Ge", "Ge", "Si", "Si", "Si", "Ge", "Ge", "Ge", "Si"], "positions_A": [[0.004, 0.023, 0.729], [1.996, 7.897, 2.1], [1.955, 1.947, 3.493], [0.005, 1.962, 4.886], [0.032, 0.024, 6.292], [1.971, 0.008, 7.699], [1.955, 1.942, 9.11], [0.009, 1.964, 10.51], [0.01, 3.933, 0.676], [1.97, 3.978, 2.123], [1.977, 5.968, 3.467], [0.03, 5.953, 4.864], [0.004, 3.934, 6.256], [1.973, 3.947, 7.703], [1.978, 5.969, 9.08], [0.005, 5.949, 10.503], [3.953, 0.001, 0.755], [5.918, 0.007, 2.078], [5.959, 1.94, 3.499], [3.953, 1.967, 4.893], [3.927, 0.001, 6.322], [5.945, 0.006, 7.693], [5.959, 1.971, 9.135], [3.948, 1.94, 10.533], [3.948, 3.956, 0.707], [5.945, 3.947, 2.099], [5.936, 5.969, 3.469], [3.927, 5.949, 4.87], [3.952, 3.958, 6.286], [5.94, 3.952, 7.698], [5.935, 5.944, 9.104], [3.952, 5.974, 10.526], [0.004, 0.023, 11.926], [1.996, 7.897, 13.297], [1.955, 1.947, 14.69], [0.005, 1.962, 16.083], [0.01, 3.933, 11.873], [1.97, 3.978, 13.321], [1.977, 5.968, 14.664], [0.03, 5.953, 16.061], [3.953, 0.001, 11.952], [5.918, 0.007, 13.275], [5.959, 1.94, 14.696], [3.953, 1.967, 16.09], [3.948, 3.956, 11.904], [5.945, 3.947, 13.296], [5.936, 5.969, 14.666], [3.927, 5.949, 16.067], [7.879, 0.014, 17.507], [1.995, 0.004, 18.863], [2.009, 2.009, 20.254], [7.886, 1.978, 21.627], [0.024, 0.012, 23.014], [1.994, 0.031, 24.329], [2.009, 1.951, 25.707], [0.0, 1.979, 27.049], [0.026, 3.944, 17.507], [1.995, 3.952, 18.863], [2.009, 5.904, 20.256], [7.913, 5.935, 21.664], [7.882, 3.944, 23.014], [1.994, 3.926, 24.328], [2.01, 5.966, 25.708], [7.91, 5.936, 27.102], [3.992, 0.012, 17.448], [5.918, 0.03, 18.884], [5.904, 1.95, 20.253], [3.982, 1.978, 21.626], [3.933, 0.011, 22.959], [5.921, 0.026, 24.335], [5.905, 2.006, 25.707], [3.957, 1.979, 27.051], [3.929, 3.946, 17.448], [5.918, 3.927, 18.885], [5.905, 5.966, 20.255], [3.958, 5.935, 21.658], [3.99, 3.945, 22.959], [5.921, 3.93, 24.335], [5.904, 5.905, 25.709], [3.961, 5.936, 27.099], [7.879, 0.014, 28.503], [1.995, 0.004, 29.859], [2.009, 2.009, 31.25], [7.886, 1.978, 32.623], [0.026, 3.944, 28.503], [1.995, 3.952, 29.859], [2.009, 5.904, 31.252], [7.913, 5.935, 32.66], [3.992, 0.012, 28.444], [5.918, 0.03, 29.88], [5.904, 1.95, 31.249], [3.982, 1.978, 32.622], [3.929, 3.946, 28.444], [5.918, 3.927, 29.881], [5.905, 5.966, 31.251], [3.958, 5.935, 32.654]]}, "superlattice_after_relaxing": {"cell_A": [[7.914, 0.0, 0.0], [0.0, 7.914, 0.0], [0.0, 0.0, 33.29]], "symbols": ["Ge", "Si", "Ge", "Si", "Ge", "Si", "Ge", "Si", "Ge", "Ge", "Si", "Ge", "Ge", "Ge", "Ge", "Ge", "Si", "Si", "Ge", "Ge", "Ge", "Ge", "Ge", "Ge", "Ge", "Ge", "Ge", "Ge", "Ge", "Ge", "Ge", "Ge", "Ge", "Si", "Ge", "Si", "Ge", "Ge", "Si", "Ge", "Si", "Si", "Ge", "Ge", "Ge", "Ge", "Ge", "Ge", "Ge", "Ge", "Ge", "Ge", "Si", "Si", "Si", "Ge", "Ge", "Si", "Ge", "Ge", "Si", "Ge", "Ge", "Ge", "Ge", "Si", "Si", "Si", "Si", "Ge", "Si", "Si", "Ge", "Ge", "Ge", "Si", "Si", "Si", "Ge", "Si", "Ge", "Ge", "Ge", "Ge", "Ge", "Si", "Ge", "Ge", "Ge", "Si", "Si", "Si", "Ge", "Ge", "Ge", "Si"], "positions_A": [[0.006, -0.004, 0.758], [2.009, 7.896, 2.102], [1.961, 1.949, 3.49], [0.007, 1.961, 4.881], [0.035, 0.023, 6.289], [1.969, 0.008, 7.701], [1.953, 1.94, 9.112], [0.01, 1.964, 10.511], [-0.008, 3.957, 0.711], [1.985, 3.976, 2.111], [1.99, 5.964, 3.464], [0.034, 5.953, 4.857], [0.005, 3.933, 6.253], [1.972, 3.946, 7.706], [1.977, 5.97, 9.081], [0.005, 5.951, 10.504], [3.953, 0.002, 0.728], [5.908, -0.0, 2.081], [5.955, 1.934, 3.503], [3.952, 1.964, 4.898], [3.924, 0.002, 6.33], [5.947, 0.006, 7.694], [5.959, 1.97, 9.138], [3.945, 1.939, 10.535], [3.967, 3.951, 0.682], [5.931, 3.952, 2.123], [5.924, 5.974, 3.484], [3.922, 5.949, 4.885], [3.952, 3.954, 6.292], [5.942, 3.951, 7.699], [5.936, 5.943, 9.105], [3.95, 5.975, 10.528], [0.002, 0.025, 11.927], [1.994, 7.897, 13.297], [1.953, 1.94, 14.697], [-0.001, 1.964, 16.088], [0.016, 3.934, 11.87], [1.966, 3.979, 13.333], [1.973, 5.976, 14.673], [0.02, 5.955, 16.069], [3.953, 0.001, 11.956], [5.919, 0.009, 13.28], [5.961, 1.952, 14.691], [3.957, 1.972, 16.086], [3.941, 3.957, 11.906], [5.947, 3.947, 13.28], [5.941, 5.961, 14.654], [3.937, 5.948, 16.053], [7.887, 0.028, 17.497], [1.982, 0.001, 18.886], [2.004, 2.016, 20.259], [7.885, 1.98, 21.634], [0.024, 0.015, 23.018], [1.995, 0.032, 24.327], [2.009, 1.952, 25.701], [0.0, 1.983, 27.046], [0.024, 3.934, 17.463], [1.978, 3.957, 18.859], [1.996, 5.899, 20.266], [7.913, 5.933, 21.682], [7.882, 3.942, 23.021], [1.996, 3.926, 24.326], [2.009, 5.966, 25.705], [7.909, 5.932, 27.103], [3.984, -0.003, 17.501], [5.932, 0.022, 18.892], [5.911, 1.952, 20.249], [3.985, 1.981, 21.62], [3.933, 0.012, 22.954], [5.919, 0.027, 24.334], [5.905, 2.009, 25.702], [3.957, 1.981, 27.039], [3.932, 3.965, 17.48], [5.934, 3.937, 18.882], [5.918, 5.965, 20.266], [3.958, 5.933, 21.653], [3.992, 3.946, 22.957], [5.92, 3.93, 24.333], [5.904, 5.902, 25.705], [3.961, 5.934, 27.092], [7.876, 0.017, 28.494], [2.0, 0.006, 29.835], [2.019, 1.991, 31.248], [7.891, 1.964, 32.602], [0.028, 3.941, 28.514], [2.005, 3.949, 29.868], [2.022, 5.92, 31.238], [7.912, 5.946, 32.607], [3.994, 0.015, 28.425], [5.912, 0.035, 29.868], [5.895, 1.942, 31.256], [3.978, 1.941, 32.641], [3.927, 3.943, 28.436], [5.908, 3.922, 29.882], [5.892, 5.972, 31.235], [3.96, 5.969, 32.655]]}, "run_times": ["r²SCAN+rVV10 relaxation of a strained layer in VASP, 2 runs (32 atoms): 1,174 to 1,466 s each on 16 vCPUs (AMD EPYC).", "r²SCAN and HSE06 levels of a strained layer in VASP, 2 runs (32 atoms): 2,152 to 3,277 s each on 16 vCPUs (AMD EPYC).", "r²SCAN levels of a strained layer, without and with spin–orbit coupling, in VASP, 2 runs (32 atoms): 566 to 581 s each on 16 vCPUs (AMD EPYC, Intel Xeon).", "r²SCAN relaxation of the superlattice in VASP (96 atoms): 1,400 s on 60 vCPUs (AMD EPYC)."]}